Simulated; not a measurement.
{"formula": "CdC2H3PO3·H2O", "space_group": "Pmn2_1", "property": "Seebeck coefficient against doping and temperature", "of": {"carriers": "electrons"}, "method": {"name": "Boltzmann equation at a constant relaxation time, on HSE06's bands with spin–orbit coupling", "program": "The DFT code and BoltzTraP2 26.3.1", "known_error": "In our only tests with gaps over 1 eV in r²SCAN, on three oxides and TiCoSb, whose gaps reach 2.2 eV, it fell short of all 14 measured coefficients, typically by a third. Our tests had bands that were fitted to HSE06's levels at fewer k-points. Our checks add no k-points between the lines that a note describes, so a value can occasionally be off by several times what they show, above all where many bands cross near an edge, as in a supercell."}, "notes": ["Each mass is that of one parabolic band with as many electrons and the same conductivity or Seebeck coefficient.", "While one sign of carrier conducts, the coefficient depends on how the relaxation time changes with energy, and not on its length. The second set of values has scattering in proportion to the density of states, which in doped crystals missed measurements by more, nearly always falling short, and sometimes had the wrong sign.", "Doping only moves the Fermi level in the static crystal's bands, which is crude at 10²¹ per cm³. Phonon drag and polarons are left out, and whether the crystal can be so doped or so heated isn't calculated.", "The remaining notes are on the crystal's structure and ground state.", "The gap in r²SCAN+rVV10 is typically 20 to 30% too narrow, by our tests."], "caution": "Some of these results are doubtful; see the notes after them.", "structure": {"cell": {"a": 5.8, "b": 8.842, "c": 5.05}, "sites": [["Cd", "2a", 0, 0.039, 0], ["H", "2a", 0, 0.407, 0.2966], ["H", "2a", 0, 0.5965, 0.1406], ["H", "2a", 0, 0.5283, 0.7352], ["H", "4b", 0.1333, 0.2013, 0.5482], ["C", "2a", 0, 0.5289, 0.3195], ["C", "2a", 0, 0.5958, 0.5556], ["P", "2a", 0, 0.7972, 0.5768], ["O", "2a", 0, 0.2094, 0.6662], ["O", "2a", 0, 0.8567, 0.2966], ["O", "4b", 0.2129, 0.8517, 0.7371]], "relaxed_in": "r²SCAN+rVV10", "starting_structure": "a measured one from the Crystallography Open Database"}, "values": {"net_doping_per_cm3": [1e+18, 1e+19, 1e+20, 1e+21], "seebeck_coefficient_microvolt_per_K": {"300 K": [-541, -344, -162, -73], "600 K": [-659, -462, -272, -124], "900 K": [-730, -532, -337, -164]}, "seebeck_coefficient_with_scattering_by_density_of_states_microvolt_per_K": {"300 K": [-488, -292, -107, -27], "600 K": [-578, -380, -187, -57], "900 K": [-644, -446, -252, -98]}, "seebeck_coefficient_by_axis_microvolt_per_K": {"a": {"300 K": [-549, -352, -172, -72], "600 K": [-668, -470, -279, -123], "900 K": [-732, -534, -338, -160]}, "b": {"300 K": [-472, -274, -86, null], "600 K": [-559, -361, -167, null], "900 K": [-630, -432, -239, -105]}, "c": {"300 K": [-536, -339, -152, -75], "600 K": [-651, -453, -264, -127], "900 K": [-728, -530, -336, -169]}}, "conductivity_over_relaxation_time_1e18_per_ohm_m_s": {"300 K": [0.028, 0.28, 2.6, 16], "600 K": [0.021, 0.2, 2.0, 15], "900 K": [0.017, 0.17, 1.7, 14]}, "conductivity_over_relaxation_time_by_axis_1e18_per_ohm_m_s": {"a": {"300 K": [0.043, 0.43, 4.1, 29], "600 K": [0.034, 0.34, 3.3, 27], "900 K": [0.029, 0.29, 2.8, 25]}, "b": {"300 K": [0.0017, 0.016, 0.1, null], "600 K": [0.00064, 0.0062, 0.05, null], "900 K": [0.00032, 0.0032, 0.028, 0.13]}, "c": {"300 K": [0.039, 0.39, 3.5, 18], "600 K": [0.027, 0.27, 2.5, 18], "900 K": [0.021, 0.21, 2.1, 18]}}, "fermi_level_above_the_conduction_band_bottom_eV": {"300 K": [-0.1, -0.04, 0.04, 0.16], "600 K": [-0.27, -0.15, -0.02, 0.15], "900 K": [-0.46, -0.28, -0.1, 0.12]}, "conductivity_mass_in_electron_masses": {"300 K": [1.0, 1.0, 1.1, 1.8], "600 K": [1.4, 1.4, 1.4, 1.9], "900 K": [1.7, 1.7, 1.7, 2.0]}, "seebeck_mass_in_electron_masses": {"300 K": [1.4, 1.4, 1.5, 2.5], "600 K": [1.8, 1.8, 1.9, 2.4], "900 K": [2.1, 2.1, 2.1, 2.3]}, "highest_power_factor_over_relaxation_time_1e10_W_per_m_K2_s": {"300 K": 8.4, "600 K": 23, "900 K": 38}, "doping_at_that_power_factor_per_cm3": {"300 K": 9e+20, "600 K": 1e+21, "900 K": 1e+21}, "seebeck_coefficient_at_that_power_factor_microvolt_per_K": {"300 K": -77, "600 K": -126, "900 K": -164}, "with_a_coefficient_of_at_least_100_microvolt_per_K": {"highest_power_factor_over_relaxation_time_1e10_W_per_m_K2_s": {"300 K": 6.9}, "doping_at_that_power_factor_per_cm3": {"300 K": 3e+20}, "seebeck_coefficient_at_that_power_factor_microvolt_per_K": {"300 K": -100}}, "gap_of_these_bands_eV": 5.46}, "ground_state": {"method": "r²SCAN+rVV10", "program": "dft", "energy_above_hull_meV_per_atom": 140, "magnetic_order": "none"}, "notes_on_the_results": {"notes": ["HSE06's levels were calculated at every k-point. A rough fit to them, from r²SCAN's bands, served only to choose the first of those k-points.", "The bands have a gap of 5.46 eV, against a gap of 4.57 eV in r²SCAN with spin–orbit coupling.", "Within 0.3 eV of their bottom, the conduction bands have minima at Γ (one valley) and at the zone-boundary point k = (0, 0.5, 0) (one valley, 0.11 eV higher). Here k is in the reciprocal axes of the conventional cell. Valleys with a barrier of under 15 meV between them count as one. Where two bands cross, the interpolation can make the crossing look like a valley.", "The sums count the calculated bands' states within 1.2 eV of the band edges, with BoltzTraP2's limit on the Fermi function's argument (fd._FD_XMAX) set to 60. For the second set, our script finds the mean squared velocity at each energy in bins of 0.005 meV, on up to eight randomly shifted k-meshes.", "BoltzTraP2 interpolated the bands from 262 k-points that symmetry leaves distinct, and misses further points near the edges by about 2 meV. The crystal's lattice planes lie up to 8.8 Å apart, so each k-point near a band edge was put on a line of 12 across the zone, at right angles to those planes. As a check, the sums were repeated with lines of half as many, and with a Fourier series that is smoother from one line to the next, each time with other random shifts. That changes the given tables of Seebeck coefficients and conductivities by 5% or less, with a coefficient's size taken as at least 86 μV/K and at most 500. Any that it changes by over 5%, or doesn't give, is null, as is an axis's coefficient wherever its conductivity is. So is any mass or power factor that rests on one, or itself changes by over 10%, or whose best doping isn't settled.", "The values without an axis are for grains of all orientations side by side. It can conduct under 5% as well along b as it does at best, so the coefficient there is of little use.", "The highest power factor is sought among the dopings of 10¹⁷ to 10²¹ per cm³ that give the coefficient the carriers' own sign, and leave the Fermi level within 0.5 eV of the gap. At 900 K it is still rising at one of those limits. At 300 K its coefficient is under 100 μV/K in size, so the carriers' own conduction of heat would leave a poor thermoelectric.", "The remaining notes are on the crystal's structure and ground state.", "The crystal's relaxation moved far from the starting structure.", "Its volume ends 10% smaller and its cell's b ends 10% shorter than in the measured structure from which it began. The calculation leaves out thermal and zero-point expansion."]}, "run_times": {"this_property": ["r²SCAN single point (26 atoms, 36 k-points): 15 s on 4 vCPUs (AMD EPYC).", "r²SCAN single point (26 atoms, 150 k-points): 11 s on 16 vCPUs (AMD EPYC).", "r²SCAN single point with band energies (26 atoms, 36 k-points, bands at 49 k-points): 10 s on 16 vCPUs (AMD EPYC).", "r²SCAN single point with band energies (26 atoms, 36 k-points, bands at 8 k-points): 15 s on 4 vCPUs (AMD EPYC).", "r²SCAN+SOC single point with band energies, 7 runs (26 atoms, 36 k-points): from 15 s (bands at 8 k-points) to 47 s (bands at 70 k-points) on 16 vCPUs (AMD EPYC), summing to 3.0 min.", "Gaussian-process model of a hybrid's correction to the bands, 5 runs: 1 to 3 s each on 4 vCPUs (Intel Xeon), summing to 10 s.", "HSE06+SOC single point with band energies, 4 runs (26 atoms, 18 k-points, light settings): from 2.4 min (bands at 12 k-points) to 3.5 min (bands at 18 k-points) on 16 vCPUs (AMD EPYC), summing to 11 min.", "HSE06+SOC single point with band energies, 4 runs (26 atoms, 18 k-points, light settings): from 24 min (bands at 73 k-points) to 43 min (bands at 77 k-points) on 16 vCPUs (Intel Xeon), summing to 2.0 h.", "BoltzTraP2, band interpolation and Boltzmann transport, 3 runs (26 atoms, 18 bands): from 29 s (262 irreducible k-points) to 35 s (165 irreducible k-points) on 4 vCPUs (AMD EPYC), summing to 98 s.", "BoltzTraP2, band interpolation and search for valleys (26 atoms, 18 bands, 111 irreducible k-points): 4 s on 4 vCPUs (AMD EPYC).", "Together these used 36 vCPU-hours."]}}